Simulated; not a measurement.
{"material": "amorphous Ta₉₃Hf₇ oxide", "family": "amorphous high-κ oxides", "design": {"base": "Ta", "second": "Hf", "second_percent": 7, "third": null, "third_percent": 0, "fourth": null, "fourth_percent": 0, "nitrogen": 0}, "nominal_atomic_percent": {"Hf": 2.02, "O": 71.14, "Ta": 26.84}, "method": "One cell of this glass, which learned potentials quenched from the melt and DFT then relaxed. One cell's values scatter about the glass's. Springs kept the hot anions from pairing. So fast a quench leaves more disorder than a real glass has, and the composition may really crystallise or unmix. VASP then calculated the cells in r²SCAN+rVV10 at one k-point, without spin. A cell counts as relaxed if no force is over 0.15 eV/Å. A learned potential proposes how the ions follow a strain or a field, and directions in which it slides are pinned. That can leave one cell's modulus a fifth too high. The moduli are Voigt's averages, an upper bound. Neighbours are counted within 1.32 times the cation's usual distance to its three nearest anions, and their means are over the cations. The mean bond length averages each kind of bond's median. The formation energy is from the elements' crystals and molecules, whose runs had their own cutoff and k-meshes, with no correction. The electrons' responses are plain r²SCAN's. The spectrum is of independent electrons on a finer mesh, with the empty bands raised by HSE06's shift. Tauc's line is fitted where α is 30,000 to 200,000 per cm, and no gap is given where it ends well below the cells' lowest transitions. The index is at 633 nm, from ε∞ in a finite field, with that spectrum's dispersion.", "check_against_measurements": {"summary": "Against measurements on dense films and bulk glasses of oxides and oxynitrides, this method's mean error, and its root-mean-square error in a change, were: density 1% low and 5% (45 cases); Young's modulus 18% low and 21% (29 cases); index 1% high and 3% (34 cases); dielectric constant κ 3% low and 37% (76 cases); Tauc gap 13% low and 23% (31 cases, and 1 with no value). Over amorphous materials of all sorts, they were 1% high and 2% for 50 bond lengths, and 1% high and 13% for 53 coordination numbers. No formation energy or thermal conductivity was compared.", "properties": {"density": {"bar": "met", "least_change_taken_as_resolved": "12%"}, "Young's modulus": {"bar": "missed, with an error in a change of 21% (23% among films), against a bar of 11% and 64% for predicting no change", "least_change_taken_as_resolved": "26%"}, "refractive index": {"bar": "missed, with an error in a change of 4.1% among films, against a bar of 3.5% and 19% for predicting no change", "least_change_taken_as_resolved": "7%"}, "dielectric constant κ": {"bar": "missed, with an error in a change of 37% (45% among films), against a bar of 15% and 90% for predicting no change", "least_change_taken_as_resolved": "57%"}, "Tauc gap": {"bar": "missed, with an error in a change of 23%, against a bar of 9% and 39% for predicting no change", "least_change_taken_as_resolved": "26%"}, "mean bond length": {"bar": "missed, with an error in a change of 2.7% among films, against a bar of 2% and 22% for predicting no change", "least_change_taken_as_resolved": "4%"}, "mean coordination number": {"bar": "missed, with an error in a change of 13% (15% among films), against a bar of 10% and 69% for predicting no change", "least_change_taken_as_resolved": "17%"}}}, "atoms_in_the_cell": {"Hf": 2, "O": 69, "Ta": 26}, "density_g_per_cm3": 7.646, "youngs_modulus_gpa": 92.703, "mean_coordination": 5.714, "mean_bond_length_angstrom": 1.973, "formation_energy_ev_per_atom": -3.071, "static_dielectric_constant": 17.462, "refractive_index": 2.104, "tauc_gap_ev": 4.681, "bulk_modulus_gpa": 69.463, "shear_modulus_gpa": 36.281, "electronic_dielectric_constant": 4.246, "hse06_gap_between_levels_at_gamma_ev": 4.534, "failures": [], "structure_from_the_learned_potential": {"cubic_cell_side_angstrom": 11.077, "positions_angstrom": {"Hf": [[5.066, 3.322, 0.988], [10.484, 9.802, 1.199]], "O": [[0.015, 9.184, 3.182], [2.554, 7.103, 8.454], [3.773, 7.942, 0.915], [5.81, 9.197, 10.808], [1.816, 0.062, 4.42], [5.74, 1.714, 2.243], [7.429, 5.53, 5.743], [10.998, 6.042, 9.953], [8.477, 2.206, 1.737], [4.686, 3.964, 2.876], [7.647, 10.947, 4.415], [0.316, 5.321, 4.378], [0.537, 5.788, 7.405], [5.445, 2.67, 10.11], [5.58, 3.588, 5.567], [8.791, 6.4, 7.811], [11.031, 2.171, 3.899], [4.537, 10.312, 9.048], [9.502, 0.115, 2.572], [4.804, 0.719, 4.721], [3.815, 3.505, 7.903], [3.13, 1.125, 6.895], [4.04, 7.207, 5.931], [2.926, 0.987, 9.902], [9.479, 0.272, 7.971], [6.255, 8.212, 2.814], [7.0, 10.598, 1.614], [0.908, 0.18, 1.803], [0.472, 8.472, 0.22], [8.617, 4.912, 9.808], [9.558, 4.182, 6.605], [8.726, 9.074, 7.054], [9.544, 7.32, 4.871], [2.992, 9.719, 6.872], [0.559, 1.749, 10.766], [1.982, 6.465, 0.082], [7.706, 10.299, 9.501], [3.485, 10.76, 1.047], [8.765, 2.038, 10.08], [7.05, 3.297, 7.63], [8.821, 7.998, 9.778], [0.874, 0.445, 8.357], [5.925, 5.446, 9.099], [10.177, 10.85, 5.275], [0.86, 2.958, 6.296], [6.536, 7.861, 8.378], [2.373, 9.351, 9.757], [6.636, 10.688, 7.001], [4.274, 5.114, 0.56], [10.188, 10.64, 10.364], [8.924, 3.91, 4.26], [1.755, 4.837, 1.86], [7.051, 2.376, 4.132], [6.996, 6.955, 0.228], [6.935, 4.093, 0.74], [1.909, 7.19, 2.895], [10.727, 3.243, 8.767], [6.646, 8.054, 5.409], [3.164, 2.658, 4.64], [8.479, 1.834, 6.124], [4.408, 6.463, 3.222], [0.066, 8.585, 8.501], [10.522, 6.572, 2.141], [2.683, 4.979, 6.049], [1.221, 7.711, 5.496], [10.272, 4.108, 0.765], [8.856, 8.697, 1.4], [3.101, 2.505, 1.192], [4.009, 9.301, 4.25]], "Ta": [[10.188, 5.024, 8.258], [2.691, 3.098, 6.344], [10.45, 1.435, 9.312], [1.158, 7.622, 9.73], [7.547, 0.888, 2.754], [5.539, 3.701, 8.606], [10.632, 3.788, 4.962], [3.929, 9.439, 10.948], [6.283, 9.718, 8.559], [7.503, 6.527, 9.581], [3.367, 10.77, 5.297], [0.311, 7.386, 3.789], [2.153, 1.123, 0.571], [11.063, 0.31, 3.726], [5.046, 7.772, 4.391], [8.424, 0.004, 6.143], [9.492, 9.499, 8.87], [8.574, 3.391, 0.29], [2.622, 10.972, 8.357], [2.328, 6.711, 6.621], [7.028, 8.681, 1.24], [7.563, 3.576, 5.688], [0.346, 5.585, 0.893], [8.214, 7.232, 6.097], [3.25, 6.164, 1.691], [5.079, 2.573, 4.017]]}}, "structure_relaxed_by_dft": {"cubic_cell_side_angstrom": 11.022, "positions_angstrom": {"Hf": [[5.149, 3.339, 1.024], [10.459, 9.598, 1.139]], "O": [[0.015, 9.134, 3.156], [2.695, 7.181, 8.334], [3.898, 7.97, 0.794], [5.722, 9.553, 10.706], [1.835, 0.059, 4.245], [5.753, 1.786, 2.312], [7.402, 5.594, 5.537], [10.932, 5.798, 10.006], [8.484, 2.221, 1.867], [4.655, 3.991, 2.907], [7.608, 10.932, 4.532], [0.439, 5.219, 4.266], [0.407, 6.309, 7.73], [5.669, 2.681, 10.102], [5.62, 3.632, 5.647], [8.555, 6.313, 7.691], [10.959, 2.103, 3.771], [4.27, 9.919, 8.775], [9.367, 11.021, 2.577], [4.71, 0.745, 4.669], [3.894, 3.192, 7.939], [2.991, 0.863, 6.87], [4.209, 6.87, 5.854], [2.842, 0.402, 10.006], [9.427, 0.335, 8.03], [6.268, 7.951, 2.746], [6.769, 10.552, 1.823], [0.793, 0.145, 1.725], [0.158, 7.988, 0.184], [8.561, 4.922, 9.738], [9.679, 4.375, 6.508], [8.789, 9.054, 7.014], [9.555, 7.363, 4.868], [2.657, 9.449, 6.678], [0.666, 1.876, 10.722], [2.098, 6.511, 10.813], [7.785, 10.077, 9.564], [3.372, 10.648, 1.322], [8.837, 2.119, 10.198], [7.231, 3.333, 7.6], [9.034, 7.81, 9.533], [0.906, 0.657, 8.309], [5.87, 5.402, 8.936], [10.187, 10.788, 5.306], [0.746, 2.75, 6.242], [6.534, 7.919, 8.253], [2.168, 9.075, 9.938], [6.709, 10.806, 7.175], [4.386, 5.104, 0.462], [10.285, 10.576, 10.351], [8.928, 3.929, 4.188], [1.786, 4.835, 1.542], [7.029, 2.382, 4.207], [6.836, 7.156, 0.007], [6.993, 4.236, 0.904], [1.552, 7.096, 2.356], [10.659, 3.303, 8.667], [6.623, 8.16, 5.355], [3.166, 2.764, 4.814], [8.67, 1.942, 6.049], [4.103, 6.523, 3.13], [0.425, 9.029, 8.374], [10.127, 6.55, 2.305], [2.421, 4.814, 6.524], [1.393, 7.478, 5.254], [10.19, 4.347, 0.977], [8.676, 8.758, 1.249], [3.254, 2.449, 1.049], [4.045, 9.187, 4.309]], "Ta": [[10.04, 5.064, 8.294], [2.572, 2.837, 6.525], [10.448, 1.522, 9.335], [1.085, 7.34, 9.422], [7.523, 0.889, 2.86], [5.628, 3.596, 8.52], [10.643, 3.713, 4.866], [3.799, 9.582, 10.891], [6.209, 9.722, 8.626], [7.405, 6.501, 9.411], [3.287, 10.711, 5.268], [0.202, 7.286, 3.722], [2.152, 1.079, 0.628], [10.974, 0.231, 3.663], [5.054, 7.668, 4.293], [8.484, 0.113, 6.208], [9.523, 9.463, 8.83], [8.626, 3.483, 0.498], [2.184, 10.336, 8.327], [2.478, 6.646, 6.546], [6.86, 8.744, 1.197], [7.609, 3.649, 5.649], [0.331, 5.924, 0.969], [8.145, 7.291, 6.024], [3.25, 6.175, 1.438], [5.05, 2.629, 4.086]]}}, "run_times": ["melt and quench on the learned potential PET-MAD-S 1.6 (with VASP's single points, to correct its pressure), 6 runs (97 atoms): 2,884 to 7,104 s each on 4 vCPUs (AMD EPYC, Intel Xeon).", "r²SCAN+rVV10 relaxation in VASP, 6 runs (97 atoms): 416 to 1,579 s each on 16 vCPUs (AMD EPYC, Intel Xeon).", "r²SCAN response to a field in VASP, 4 runs (97 atoms): 1,518 to 3,683 s each on 16 vCPUs (AMD EPYC).", "r²SCAN+rVV10 force constants in VASP, 4 runs (97 atoms): 563 to 816 s each on 16 vCPUs (AMD EPYC).", "r²SCAN+rVV10 elastic constants in VASP, with no result: 801 s on 16 vCPUs (Intel Xeon).", "HSE06 levels in VASP, 4 runs (97 atoms): 226 to 319 s each on 16 vCPUs (AMD EPYC, Intel Xeon).", "r²SCAN optical spectrum in VASP, 4 runs (97 atoms): 452 to 949 s each on 16 vCPUs (AMD EPYC, Intel Xeon).", "r²SCAN+rVV10 elastic constants in VASP, 5 runs (97 atoms): 601 to 1,226 s each on 16 vCPUs (AMD EPYC)."]}